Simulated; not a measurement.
{"formula": "Ra2GdSbO6", "space_group": "Fm-3m", "property": "Mössbauer parameters", "of": {"nucleus": "155Gd"}, "method": {"name": "r²SCAN", "program": "dft", "known_error": "In our tests its isomer shifts missed 17 measured ones by 0.02 mm/s on average, of a range of 0.7."}, "notes": ["The parameters are for atoms at rest. Velocities are for the γ ray of 86.5 keV.", "The isomer shift is against a source in SmPd₃, from the density at the nucleus by a straight line that is fitted to the measured shifts of 17 sites. Thirteen of those sites are in closely related silicides, and none is in an oxide.", "The values leave out spin–orbit coupling.", "The remaining notes are on the crystal's structure and ground state.", "Nearly all the compounds of Ra from which the hull is built are copies of like elements' compounds, so a missing competing phase is likelier than usual.", "The gap in r²SCAN is typically 20 to 30% too narrow, by our tests.", "r²SCAN can choose the wrong magnetic order, or give one to a crystal that really has none."], "caution": "The crystal's structure or ground state is in some doubt; see the notes after the results.", "structure": {"cell": {"a": 8.578}, "sites": [["Ra", "8c", 0.25, 0.25, 0.25], ["Gd", "4a", 0, 0, 0], ["Sb", "4b", 0.5, 0.5, 0.5], ["O", "24e", 0.2661, 0, 0]], "relaxed_in": "r²SCAN", "starting_structure": "a guess, made by putting other elements into another crystal's structure, with its cell estimated from like compounds, by learned potentials and a fit to DFT's volumes"}, "values": {"sites": {"Gd": {"isomer_shift_mm_per_s": 0.5, "quadrupole_coupling_mm_per_s": 0}}}, "ground_state": {"method": "r²SCAN", "program": "dft", "energy_above_hull_meV_per_atom": 0, "magnetic_order": "ferromagnetic", "kind_of_order_is_decided_in_this_method": false}, "notes_on_the_results": {"notes": ["No hyperfine field is given, since in our tests at Eu and Gd its contact part was 3 to 8 times the whole measured field.", "The remaining notes are on the crystal's structure and ground state.", "The magnetic order is undecided, since the lowest states are too close to rank with confidence.", "The gap depends on the order: in r²SCAN and on the same k-points, another state, with opposed spins and no net moment, has a gap that is 0.09 eV wider."]}, "run_times": {"this_property": ["r²SCAN single point with electric field gradients (10 atoms, 6×6×6 k-mesh, spin-polarised): 36 s on 4 vCPUs (Intel Xeon)."]}}